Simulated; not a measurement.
{"formula": "CoNiPt2", "space_group": "Pmmm", "property": "magnetocrystalline anisotropy and orbital moments", "method": {"name": "r²SCAN with spin–orbit coupling, in the projected form, by second variation, summed by tetrahedra", "program": "dft", "known_error": "On 20 ferromagnetic metals in our tests, given their measured structures and orders, it had the measured easy direction for 16 and the anisotropy constant within a factor of two for 10, but another order can reverse its sign. r²SCAN has no unique form for spins that can tilt. On 60 random magnets with small cells, in the DFT code but with smearing, older PAW data and coarser k-meshes, the spin–orbit part in its multicollinear form, which we trust less, differed from the projected form's by a median of 21%, and had the other sign for 6. In the projected form, second variation came within 10% of self-consistent runs for 56 of the 58 of those that had both."}, "notes": ["The anisotropy field is 2K/M, the magnetic hardness is √(K/μ₀M²), and the bound on the energy product is for a coercivity as large as that field.", "With so heavy an element, second variation can be a third off a self-consistent result.", "The anisotropy is for 0 K, and includes the dipolar energy. We haven't tested the orbital moments against measurements.", "The remaining notes are on the crystal's structure and ground state.", "r²SCAN puts the magnetic metals Cr, Fe and Co too low in energy beside many of their compounds, so one that has been made can seem unstable, most of all where that element is among its competing phases.", "r²SCAN can give a metal moments that are too large, or that the real one lacks, and can choose the wrong order."], "values": {"anisotropy_constant_MJ_per_m3": 7.26, "anisotropy_energy_meV_per_magnetic_atom": 1.2, "easy_axis": "b", "hard_axis": "c", "direction_is_clear_of_the_k_point_error": true, "anisotropy_field_T": 22, "magnetic_hardness_parameter": 3.64, "bound_on_the_energy_product_kJ_per_m3": 137, "spin_magnetisation_T": 0.83, "orbital_moments_μB": {"spins along b": {"Co": 0.101, "Ni": 0.057, "Pt": 0.083}, "spins along a": {"Co": 0.047, "Ni": 0.039, "Pt": 0.091}}}, "structure": {"cell": {"a": 2.686, "b": 3.662, "c": 5.389}, "sites": [["Co", "1a", 0, 0, 0], ["Ni", "1c", 0, 0, 0.5], ["Pt", "2t", 0.5, 0.5, 0.2505]], "relaxed_in": "r²SCAN", "starting_structure": "a calculated one from the Alexandria database"}, "ground_state": {"method": "r²SCAN", "program": "dft", "energy_above_hull_meV_per_atom": 4, "magnetic_order": "ferromagnetic"}, "notes_on_the_results": {"notes": ["Spin–orbit coupling is added to the collinear state by second variation. In r²SCAN the spin moments within atomic spheres are Co 2.24, Ni 1.00, Pt 0.37 μB. The magnetic atoms are taken to be those of Co and Ni.", "The easiest direction is b. Spins along a cost 1.20 meV per magnetic atom more, and along c, the hardest, 1.54. The barrier between the first two is K = 7.26 MJ/m³, to within about 0.37 from the k-points and how they are summed.", "In meV per magnetic atom, the energy along a less that along b is made of +1.21 from spin–orbit coupling in second variation with smearing, +0.00 from removing the smearing and −0.01 from the dipolar fields between the atoms (without a sample's shape). Half the change in each element's spin–orbit energy is Co +0.18, Ni +0.16, Pt +0.63. That splits what two elements cause together equally between them, and would add up to the first part if second order were exact.", "Orbital moments are means over a site's atoms, projected on orthogonalised (Löwdin) atomic orbitals, in second variation, and positive where parallel to the atom's spin.", "The dipolar part is summed over the spin density of the run without spin–orbit coupling. It leaves out each atom's field on itself, taking an atom to be all the points that lie nearest to it.", "In its projected form, r²SCAN sees the spin density only along the direction that is being tested, so a tilt of the spins away from that direction has no exchange field.", "The finest k-mesh has 24,192 points. The directions' energies are summed on it by tetrahedra, which have no smearing but converge more slowly with the k-mesh. The density, the spin and orbital moments and the elements' shares have a Gaussian smearing of 0.1 eV. The PAW data and the cutoff, of 627 eV, are the defaults of the DFT code."]}, "run_times": {"this_property": ["r²SCAN single point (4 atoms, 896 k-points, spin-polarised): 56 s on 4 vCPUs (Intel Xeon).", "NumPy and SciPy, dipolar sum over the spin density: 2 s on 4 vCPUs (Intel Xeon).", "r²SCAN single point with force-theorem magnetic anisotropy, continued from the converged state, 2 runs (4 atoms, 896 k-points, spin-polarised): 5.7 min (7,168-point k-mesh for the non-self-consistent bands) and 12 min (24,192-point k-mesh for the non-self-consistent bands) on 4 vCPUs (Intel Xeon).", "Together these used 74 vCPU-minutes."]}}